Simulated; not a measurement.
{"series": "Ions by the loss of C6H6 from Ru(C6H6)L (L neutral), in the gas", "what_changes": "the ligand L", "about": "These values are gathered from the members' own records, and the series may have further members that aren't given here. A pair of members is compared in the methods that have both. The methods disagree on it if two put it in opposite orders, each by more than any stated margin, and it's otherwise too close to tell if one is within that margin. Signs are counted likewise. A percentage is null where the mean size is within the margin. Agreement between methods doesn't show that they're right.", "quantities": [{"quantity": "the threshold at 0 K of dissociative ionisation, in eV", "methods_and_checks": ["A threshold is the least energy that an electron has to bring for the parts at rest, with no barrier or resonance calculated, and a negative one means that the step gives out energy. Single points in PySCF, in a triple-zeta basis with diffuse functions (quadruple zeta for CCSD(T)), on ωB97X-D3(BJ) structures, with a shared spin–orbit shift and, unless the value is vertical, zero-point energy. A member may never have been made. Each ion has the lowest form that any start reached. Other isomers weren't searched for, and may lie lower. The check that follows covers only the members that are marked as within it. On 16 measured thresholds of dissociative ionisation (of halomethanes, three hydrides and three carbonyls), ωB97M-V is off by a mean of 0.25 eV (2.1%), which passes the limit of 3% that was set beforehand, as do its trends."], "members": [{"member": "e⁻ + Ru(C6H6)2 → Ru(C6H6)⁺ + C6H6 + 2 e⁻ (L = C6H6, benzene)", "ωB97M-V": 8.01, "PBE0-D3(BJ)": 8.17, "r²SCAN-D4": 8.37, "B2GP-PLYP-D3(BJ)": 8.76}, {"member": "e⁻ + Ru(C6H6)(cod) → Ru(cod)⁺ + C6H6 + 2 e⁻ (L = cod, 1,5-cyclooctadiene)", "ωB97M-V": 8.58, "PBE0-D3(BJ)": 8.44, "r²SCAN-D4": 8.54, "B2GP-PLYP-D3(BJ)": 9.17}, {"member": "e⁻ + Ru(C6H6)(chd) → Ru(chd)⁺ + C6H6 + 2 e⁻ (L = chd, 1,3-cyclohexadiene)", "ωB97M-V": 9.09, "PBE0-D3(BJ)": 9.07, "r²SCAN-D4": 9.17, "B2GP-PLYP-D3(BJ)": 9.71}, {"member": "e⁻ + Ru(C6H6)(C4H6) → Ru(C4H6)⁺ + C6H6 + 2 e⁻ (L = C4H6, butadiene)", "ωB97M-V": 9.26, "PBE0-D3(BJ)": 9.28, "r²SCAN-D4": 9.4, "B2GP-PLYP-D3(BJ)": 9.88}], "agreement": {"margin": 0.05, "all methods": {"on_each_member's_sign": {"agree": 4, "disagree": 0}, "on_each_pair's_order": {"agree": 6, "disagree": 0}}, "PBE0-D3(BJ) against ωB97M-V": {"on_each_member's_sign": {"agree": 4, "disagree": 0}, "on_each_pair's_order": {"agree": 6, "disagree": 0}, "mean_difference": 0.005, "mean_absolute_difference_as_percent_of_the_mean_size": 1.0, "mean_absolute_difference_in_changes_between_members_as_percent_of_their_mean_size": 22.1}, "r²SCAN-D4 against ωB97M-V": {"on_each_member's_sign": {"agree": 4, "disagree": 0}, "on_each_pair's_order": {"agree": 6, "disagree": 0}, "mean_difference": 0.135, "mean_absolute_difference_as_percent_of_the_mean_size": 1.8, "mean_absolute_difference_in_changes_between_members_as_percent_of_their_mean_size": 29.6}, "B2GP-PLYP-D3(BJ) against ωB97M-V": {"on_each_member's_sign": {"agree": 4, "disagree": 0}, "on_each_pair's_order": {"agree": 6, "disagree": 0}, "mean_difference": 0.645, "mean_absolute_difference_as_percent_of_the_mean_size": 7.4, "mean_absolute_difference_in_changes_between_members_as_percent_of_their_mean_size": 11.3}}}, {"quantity": "the threshold at 0 K of dissociative attachment, with the electron on what remains, in eV", "methods_and_checks": ["A threshold is the least energy that an electron has to bring for the parts at rest, with no barrier or resonance calculated, and a negative one means that the step gives out energy. Single points in PySCF, in a triple-zeta basis with diffuse functions (quadruple zeta for CCSD(T)), on ωB97X-D3(BJ) structures, with a shared spin–orbit shift and, unless the value is vertical, zero-point energy. A member may never have been made. Each ion has the lowest form that any start reached. Other isomers weren't searched for, and may lie lower. Thresholds of attachment aren't checked against measurements."], "members": [{"member": "e⁻ + Ru(C6H6)2 → Ru(C6H6)⁻ + C6H6 (L = C6H6, benzene)", "ωB97M-V": 1.6, "PBE0-D3(BJ)": 1.45, "r²SCAN-D4": 1.39, "B2GP-PLYP-D3(BJ)": 1.92}, {"member": "e⁻ + Ru(C6H6)(cod) → Ru(cod)⁻ + C6H6 (L = cod, 1,5-cyclooctadiene)", "ωB97M-V": 2.47, "PBE0-D3(BJ)": 2.25, "r²SCAN-D4": 2.26, "B2GP-PLYP-D3(BJ)": 2.73}, {"member": "e⁻ + Ru(C6H6)(chd) → Ru(chd)⁻ + C6H6 (L = chd, 1,3-cyclohexadiene)", "ωB97M-V": 2.75, "PBE0-D3(BJ)": 2.63, "r²SCAN-D4": 2.62, "B2GP-PLYP-D3(BJ)": 3.11}, {"member": "e⁻ + Ru(C6H6)(C4H6) → Ru(C4H6)⁻ + C6H6 (L = C4H6, butadiene)", "ωB97M-V": 2.71, "PBE0-D3(BJ)": 2.6, "r²SCAN-D4": 2.63, "B2GP-PLYP-D3(BJ)": 3.1}], "agreement": {"margin": 0.05, "all methods": {"on_each_member's_sign": {"agree": 4, "disagree": 0}, "on_each_pair's_order": {"agree": 5, "disagree": 0, "too_close_to_tell": 1}}, "PBE0-D3(BJ) against ωB97M-V": {"on_each_member's_sign": {"agree": 4, "disagree": 0}, "on_each_pair's_order": {"agree": 5, "disagree": 0, "too_close_to_tell": 1}, "mean_difference": -0.15, "mean_absolute_difference_as_percent_of_the_mean_size": 6.3, "mean_absolute_difference_in_changes_between_members_as_percent_of_their_mean_size": 9.8}, "r²SCAN-D4 against ωB97M-V": {"on_each_member's_sign": {"agree": 4, "disagree": 0}, "on_each_pair's_order": {"agree": 5, "disagree": 0, "too_close_to_tell": 1}, "mean_difference": -0.158, "mean_absolute_difference_as_percent_of_the_mean_size": 6.6, "mean_absolute_difference_in_changes_between_members_as_percent_of_their_mean_size": 12.7}, "B2GP-PLYP-D3(BJ) against ωB97M-V": {"on_each_member's_sign": {"agree": 4, "disagree": 0}, "on_each_pair's_order": {"agree": 5, "disagree": 0, "too_close_to_tell": 1}, "mean_difference": 0.332, "mean_absolute_difference_as_percent_of_the_mean_size": 14.0, "mean_absolute_difference_in_changes_between_members_as_percent_of_their_mean_size": 11.7}}}]}